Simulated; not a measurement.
{"formula": "K3Pu3GeS8", "space_group": "R-3m", "property": "magnetic ground state among collinear orders", "method": {"name": "r²SCAN+rVV10", "program": "dft", "known_error": "On compounds of Ce, Yb and the actinides in our tests, it told rightly whether a magnet has a net moment or is an antiferromagnet in 29 of 41, and gave moments to 30 of 43 that have no magnetic order."}, "notes": ["The moments are spins alone, and a site's is that within a sphere whose radius is about 0.4 of its atom's shortest bond.", "A label such as S1 counts that element's sites, in the structure's order.", "The values with spin–orbit coupling rest on a further run, with no atom moved and the spins started along c. All the others leave it out. A small change in an actinide's spin doesn't show that the coupling matters little.", "A partly filled 5f shell has several states in r²SCAN, and a calculation can end in one that is up to 0.1 eV per atom above the lowest, with another gap and another ranking of the magnetic orders.", "The moments on plutonium are the spins alone, without the orbital moment, which opposes the spin and is usually as large or larger. The real moments on plutonium, and their order, may be quite different, or they may vanish. With five 5f electrons plutonium's real moment is about 1 μB at most, and with six it is zero, so a larger spin here doesn't mean a larger real moment.", "r²SCAN puts the filled 5f levels of plutonium too high and the empty ones too low, so the real gap may be much wider than r²SCAN's.", "With spin–orbit coupling a gap in r²SCAN+rVV10 is usually too narrow, so it needn't be nearer the real one than the gap without."], "caution": "Some of these results are doubtful; see the notes after them.", "values": {"magnetic_order": "ferromagnetic", "kind_of_order_is_decided_in_this_method": false, "net_moment_μB_per_formula_unit": 13.0, "magnetisation_T": 0.37, "site_moments_μB": {"Pu": 4.37, "Ge": -0.1, "S1": -0.08, "S2": -0.12}, "with_spin_orbit": {"sizes_of_spin_moments_μB": {"Pu": 4.16}, "net_spin_moment_μB_per_formula_unit": 12.57}, "without_it_on_the_same_k_points": {"sizes_of_spin_moments_μB": {"Pu": 4.38}, "net_spin_moment_μB_per_formula_unit": 13.0}, "list_of_orders": [{"order": "spins opposed in none of the Pu–Pu pairs at 4.02 Å and all at 7.64 Å", "energy_meV_per_magnetic_atom": -0.2}, {"order": "parallel spins", "energy_meV_per_magnetic_atom": 0}, {"order": "spins opposed in 1/3 of the Pu–Pu pairs at 4.02 Å and 1/6 at 7.64 Å", "energy_meV_per_magnetic_atom": 35}, {"order": "spins opposed in 1/3 of the Pu–Pu pairs at 4.02 Å and 2/3 at 7.64 Å", "energy_meV_per_magnetic_atom": 35}]}, "structure": {"cell": {"a": 8.034, "c": 21.825}, "sites": [["K", "9d", 0.5, 0, 0.5], ["Pu", "9e", 0.5, 0, 0], ["Ge", "3a", 0, 0, 0], ["S", "6c", 0, 0, 0.264], ["S", "18h", 0.1713, 0.8287, 0.6033]], "relaxed_in": "r²SCAN+rVV10", "starting_structure": "a calculated one from the Alexandria database"}, "ground_state": {"method": "r²SCAN+rVV10", "program": "dft", "energy_above_hull_meV_per_atom": 90}, "notes_on_the_results": {"notes": ["By their coarse meshes of k-points, the list's energies can be several meV off.", "The magnetic order is undecided, since the lowest states are too close to rank with confidence. One of them has opposed spins and no net moment, and the values are for another.", "No state is clearly lower than this one, of those found from seven collinear starts. The list's distances and energies, per Pu, are from rougher runs with fewer k-points, on the structure relaxed from parallel spins. With the full k-points, and relaxed only where that promised a gain, the best other state lies 0.2 meV per Pu lower. That is so slight that parallel spins are shown by convention. The list leaves out further states, from +54 up."]}}